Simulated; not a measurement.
{"formula": "Ag2P2O7", "space_group": "C2/c", "property": "electric field gradients and quadrupole couplings", "method": {"name": "r²SCAN", "program": "dft", "known_error": "In our tests on 74 crystals, none a known magnet or with a U, 83 quadrupole couplings lay typically 10% from the measured ones, but small ones can be far off, and in four salts with nearly degenerate d orbitals Fe's Mössbauer splittings were mostly 1.6 to 3 times too large."}, "notes": ["The gradients are for atoms at rest. Vzz is the tensor's principal value of largest size. A coupling is the size of eQVzz/h, for the isotope's tabulated quadrupole moment Q (Stone, IAEA, INDC(NDS)-0833, 2021). A site's number counts its element's sites in the structure's order.", "The gradients are those of the magnetic state, whose order, uneven filling of the orbitals or slight distortion can give a site a gradient or an asymmetry that the structure's symmetry forbids. Where it makes a site's atoms differ, the largest is given. An NQR line leaves out the hyperfine field of that order, which would split it.", "The remaining notes are on the crystal's structure and ground state.", "r²SCAN can choose the wrong magnetic order, or give one to a crystal that really has none."], "caution": "The crystal's structure or ground state is in some doubt; see the notes after the results.", "values": {"sites": {"Ag1": {"Vzz_1e21_V_per_m2": 2.67, "asymmetry": 0.66}, "Ag2": {"Vzz_1e21_V_per_m2": -4.72, "asymmetry": 0.78}, "P": {"Vzz_1e21_V_per_m2": 5.6, "asymmetry": 0.59}, "O1": {"Vzz_1e21_V_per_m2": 12.5, "asymmetry": 0.6, "Vzz_axis": "at 26° to its shortest bond (to P)", "isotope": "17O", "quadrupole_coupling_size_MHz": 7.75, "highest_NQR_line_MHz": 2.19}, "O2": {"Vzz_1e21_V_per_m2": -10.9, "asymmetry": 0.36, "Vzz_axis": "at 86° to its shortest bond (to P)", "isotope": "17O", "quadrupole_coupling_size_MHz": 6.73, "highest_NQR_line_MHz": 1.97}, "O3": {"Vzz_1e21_V_per_m2": 9.61, "asymmetry": 0.59, "Vzz_axis": "at 18° to its shortest bond (to P)", "isotope": "17O", "quadrupole_coupling_size_MHz": 5.95, "highest_NQR_line_MHz": 1.68}, "O4": {"Vzz_1e21_V_per_m2": 9.09, "asymmetry": 0.66, "Vzz_axis": "at 21° to its shortest bond (to P)", "isotope": "17O", "quadrupole_coupling_size_MHz": 5.63, "highest_NQR_line_MHz": 1.58}}}, "structure": {"cell": {"a": 13.695, "b": 5.066, "c": 8.607, "beta": 97.22}, "sites": [["Ag", "4a", 0, 0, 0], ["Ag", "4c", 0.25, 0.25, 0], ["P", "8f", 0.1069, 0.3888, 0.2622], ["O", "4e", 0, 0.5317, 0.25], ["O", "8f", 0.1101, 0.2701, 0.0963], ["O", "8f", 0.1117, 0.1819, 0.3896], ["O", "8f", 0.1829, 0.3958, 0.7847]], "relaxed_in": "r²SCAN", "starting_structure": "a guess, made by putting other elements into another crystal's structure, and relaxing or resizing it with learned potentials"}, "ground_state": {"method": "r²SCAN", "program": "dft", "energy_above_hull_meV_per_atom": 0, "magnetic_order": "ferrimagnetic"}, "notes_on_the_results": {"notes": ["By Löwdin's projections, O1's p orbital along the axis of Vzz holds 1.48 electrons, and the two across it 1.80 each on average; O2's p orbital along the axis of Vzz holds 1.85 electrons, and the two across it 1.61 each on average; O3's p orbital along the axis of Vzz holds 1.55 electrons, and the two across it 1.77 each on average. These counts move charge from anions to cations, so they compare only between sites with like neighbours, and to about 0.03 electron. In our tests such counts followed large changes of a gradient, but not always those of about 10%.", "The remaining notes are on the crystal's structure and ground state.", "Its opposed Ag moments are equal, as in an antiferromagnet, and it counts as ferrimagnetic only because no symmetry relates their sites.", "Without a U, the gap in r²SCAN of a compound with moments on an open d shell can be several times too narrow."]}, "run_times": {"this_property": ["r²SCAN single point with electric field gradients (22 atoms, 162 k-points, spin-polarised): 23 s on 16 vCPUs (AMD EPYC).", "r²SCAN single point (22 atoms, 162 k-points, spin-polarised): 33 s on 16 vCPUs (AMD EPYC).", "Together these used 15 vCPU-minutes."]}}